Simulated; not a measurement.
{"formula": "CoNi2Zn", "space_group": "Cmmm", "property": "Bader charges", "method": {"name": "r²SCAN, with Bader's analysis of the density", "program": "our DFT code", "known_error": "In our tests on over 100 crystals, our DFT code's and VASP's mean charges of an element differed by 0.01 e in the median, and by about 0.3 e at most, in perchlorates, where our DFT code's match a calculation with all the electrons."}, "notes": ["A Bader charge is not an oxidation state: in a salt it's usually smaller, and in an alloy it also counts how the atoms share the space.", "Our own script averages the atoms' charges, and gives any maximum of the density on a bond between two like atoms of a non-metal or metalloid to those atoms.", "Electrons between the atoms, as in an electride, count as an atom's unless the density has a maximum there.", "The remaining notes are on the crystal's structure and ground state.", "r²SCAN puts the magnetic metals Cr, Fe and Co too low in energy beside many of their compounds, so one that has been made can seem unstable, most of all where that element is among its competing phases.", "r²SCAN can give a metal moments that are too large, or that the real one lacks, and can choose the wrong order."], "structure": {"cell": {"a": 5.175, "b": 6.822, "c": 2.535}, "sites": [["Co", "2a", 0, 0, 0], ["Ni", "4f", 0.25, 0.25, 0.5], ["Zn", "2b", 0.5, 0, 0]], "relaxed_in": "r²SCAN", "starting_structure": "a calculated one from the Alexandria database"}, "values": {"mean_charges_e": {"Co": 0.15, "Ni": -0.2, "Zn": 0.25}, "mean_basin_volumes_Å3": {"Co": 11.0, "Ni": 11.5, "Zn": 10.7}}, "ground_state": {"method": "r²SCAN", "program": "our DFT code", "energy_above_hull_meV_per_atom": 69, "magnetic_order": "ferromagnetic"}, "run_times": {"this_property": ["Our DFT code, r²SCAN single point with Bader charges (4 atoms, 4,732 k-points, spin-polarised): 66 s on 16 vCPUs (Intel Xeon)."]}}